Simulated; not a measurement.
{"material": "amorphous SiO₂/largely crystalline HfO₂ with an oxide layer of 75% Mo and 25% P", "family": "dipole layers between amorphous silica and largely crystalline hafnia", "design": {"dopant": "Mo", "codopant": "P", "share": 25}, "added_cations_1e14_per_cm2": {"Mo": 5.44, "P": 1.81}, "method": "Learned potentials made this structure. NEP89 quenched the two films, and PET-MAD relaxed them, and then, with every mass set to 25 u, melted the middle of the stack at 5000 K, held it at 3200 K for 4.5 ps, cooled it to 1400 K in 9 ps and then to 100 K, and relaxed it. r²SCAN at 500 eV (PAW, Γ point, dipole correction) then relaxed it for up to 12 steps, towards 0.12 eV/Å. Atoms tagged 0 stayed where the potentials put them, and those tagged 2 moved as one body. The undoped stacks' and crystalline oxides' values were calculated beforehand in the DFT code, with the same PAW files. A threshold shift is the vacuum step of a blank, which is the same stack with a layer of HfO₂, less this stack's. In trials with P alone, no chain of bonds joined the silica to the hafnia in 3 of 16 cells. The shift of such a cell is that of two separate faces with the oxide between them, and not of a bonded gate stack.", "check_against_measurements": "This method missed its check: for six elements, differences between mean shifts were 0.32 V off, where 0.25 was allowed and predicting no change gives 0.44. That supports a large change's direction, and not its size. The other quantities are unchecked. No measured shift was compared for Mo. No measured shift was compared for P.", "limits": "There is no silicon channel, gate metal or fixed charge, and the layer was put at the interface by hand. The potentials have no explicit long-range electrostatics. PET-MAD's energies favour large dipoles more than r²SCAN's do, so it probably exaggerates differences between layers. The slab's free faces can set its gap. The melt's height is fixed by an assumed volume for each oxide, which the added thickness mostly repeats.", "note": "This is one small glass. Its step scatters from glass to glass by 0.6 to 1.2 V, depending on the layer, so only the mean of many is a prediction. A state's shares are as the DFT code divides it among the atoms, and another division would give other shares.", "zero_of_the_shifts": "The blank only adds HfO₂ to HfO₂, which should shift nothing, yet its vacuum step lies 0.26 ± 0.05 V from that of the stack with no layer, for an unknown cause. So the zero of these shifts is unsure by about that much, and those from the blank were mostly more negative than the measured ones. This layer's mean shift is negative from the blank and positive from the stack with no layer, so the calculation doesn't show which way it moves a threshold.", "r2SCAN": {"vacuum_step_hafnia_less_silica_eV": -0.227, "slab_gap_eV": 1.868, "highest_filled_state_shares": {"O": 0.95, "Si": 0.0, "Hf": 0.05, "P": 0.0, "Mo": 0.0}, "lowest_empty_state_shares": {"O": 0.4, "Si": 0.01, "Hf": 0.01, "P": 0.01, "Mo": 0.57}, "threshold_shift_V": -1.635, "largest_force_left_eV_per_angstrom": 0.068, "dopants": {"Mo": {"effective_coordination_number": 4.07, "oxygen_bond_angstrom": 1.794, "share_of_its_oxygens_on_Si": 0.14, "share_of_its_oxygens_on_Hf": 0.64}, "P": {"effective_coordination_number": 3.86, "oxygen_bond_angstrom": 1.534, "share_of_its_oxygens_on_Si": 0.0, "share_of_its_oxygens_on_Hf": 0.62}}, "Si_O_Si_bridges": 46, "oxygens_on_one_Si": 4, "O_O_bonds": 0}, "structure_from_the_learned_potentials": {"cell_angstrom": [10.5, 10.5, 30.0], "elements": "O O O O Si O Si O O O O O Si O O Si Si Si O Si Si O O O Si O Si O O Si O O O Si O O O O O Si Si O O Si O O O O O Si Si O O O O O O Si Si O Si O O O Si Si O O Si O O Si O Hf Hf O O O O O O O O O O O O Hf O O Hf Hf O O O Hf Hf O O Hf O Hf Hf O Hf Hf Hf Hf O O Hf O Hf O O O O O O O O O O Hf O O O O Hf Hf Hf Hf O O O O Hf O Hf O O Hf O O P O O Mo O O Mo O O O O O O O O Mo O Mo O O O O O O P O Mo O O Mo O", "tags": "0100111100100001010001101111000100100000111011001000101111110001101011012121122222111221122212221112111211211122221211112111212221121222222121111111111111111111111111111111111", "positions_angstrom": [[7.958, 3.794, 7.391], [6.322, 8.465, 9.722], [5.118, 6.359, 5.091], [9.864, 5.05, 5.84], [2.945, 9.583, 9.348], [0.543, 3.223, 9.39], [3.219, 4.426, 10.78], [6.343, 3.542, 9.496], [9.252, 0.925, 7.543], [0.346, 1.408, 5.41], [4.42, 3.509, 11.378], [6.62, 9.999, 7.405], [1.799, 3.466, 8.354], [5.679, 4.941, 7.18], [5.818, 0.955, 5.232], [0.882, 0.508, 10.971], [1.825, 1.175, 6.087], [6.614, 8.131, 11.317], [1.164, 7.209, 6.298], [4.845, 2.131, 5.783], [5.746, 4.946, 5.547], [5.185, 7.86, 11.989], [6.886, 4.047, 12.101], [1.703, 10.051, 6.093], [0.396, 3.552, 10.965], [8.166, 0.437, 15.21], [1.656, 9.052, 13.32], [7.636, 6.878, 11.858], [5.318, 7.782, 7.421], [0.31, 5.913, 6.872], [3.46, 8.271, 5.746], [1.761, 4.267, 11.473], [8.858, 8.914, 8.572], [5.643, 9.071, 8.354], [2.311, 0.36, 10.151], [2.117, 8.838, 8.171], [7.311, 4.863, 5.082], [4.976, 3.59, 5.031], [1.847, 2.175, 7.375], [2.095, 8.552, 6.573], [9.118, 7.392, 9.052], [0.481, 2.001, 11.581], [6.241, 1.618, 11.437], [9.296, 1.217, 5.913], [0.677, 8.224, 14.362], [3.101, 3.903, 9.218], [4.357, 10.012, 8.672], [9.771, 6.56, 7.898], [7.982, 6.242, 9.5], [6.4, 3.652, 7.864], [5.002, 7.804, 5.821], [8.697, 2.614, 5.337], [9.902, 7.222, 10.509], [8.28, 0.032, 5.364], [7.906, 0.594, 9.842], [8.612, 1.075, 12.491], [3.614, 5.968, 11.023], [9.072, 0.013, 8.871], [5.965, 3.168, 11.029], [3.221, 8.414, 10.383], [6.719, 10.214, 5.768], [3.318, 1.574, 5.509], [5.481, 2.404, 7.293], [9.596, 4.614, 11.262], [7.477, 0.562, 11.406], [8.514, 4.124, 5.895], [10.37, 0.083, 9.806], [6.064, 8.851, 5.143], [8.786, 6.056, 10.936], [7.182, 9.545, 11.881], [1.253, 4.799, 7.605], [3.667, 7.482, 11.59], [6.129, 2.367, 23.145], [8.904, 9.482, 20.913], [7.593, 2.364, 24.538], [1.457, 0.509, 18.124], [7.406, 4.203, 21.147], [0.876, 5.867, 23.149], [0.876, 9.372, 23.145], [0.878, 2.37, 23.155], [8.851, 9.38, 22.948], [3.64, 7.621, 24.904], [4.716, 4.4, 21.23], [7.097, 2.486, 19.393], [9.9, 6.114, 19.127], [6.446, 4.112, 24.967], [3.603, 9.381, 22.949], [8.515, 2.419, 20.836], [5.552, 7.974, 17.329], [3.638, 4.119, 24.915], [5.016, 7.615, 23.439], [7.598, 5.864, 24.537], [4.658, 5.806, 16.084], [1.201, 7.62, 24.957], [8.854, 2.368, 22.956], [5.01, 0.617, 23.437], [3.787, 7.057, 17.552], [4.754, 7.523, 21.314], [3.919, 3.622, 16.95], [10.26, 0.62, 23.44], [7.547, 0.516, 20.861], [3.034, 2.126, 17.95], [3.7, 9.17, 20.801], [6.451, 7.615, 24.963], [3.468, 5.976, 20.82], [5.859, 0.819, 19.661], [7.598, 9.369, 24.534], [0.326, 4.097, 19.01], [10.044, 0.736, 21.344], [1.824, 2.576, 19.604], [2.348, 5.867, 24.534], [6.125, 9.366, 23.149], [2.347, 2.368, 24.542], [8.886, 4.119, 24.911], [2.497, 1.692, 15.818], [1.194, 0.617, 24.966], [1.25, 3.193, 17.146], [4.474, 5.76, 18.992], [5.244, 9.367, 19.411], [4.795, 0.437, 21.295], [8.885, 0.616, 24.912], [9.935, 4.194, 20.974], [1.78, 5.525, 19.671], [8.612, 5.846, 20.734], [6.443, 0.617, 24.963], [7.585, 8.134, 20.09], [3.636, 0.62, 24.911], [1.197, 4.121, 24.969], [10.263, 7.62, 23.435], [5.91, 4.162, 19.627], [0.888, 7.534, 19.693], [10.262, 4.117, 23.443], [9.874, 7.565, 21.292], [8.853, 5.87, 22.951], [8.89, 7.621, 24.905], [3.605, 5.865, 22.951], [2.347, 9.372, 24.533], [3.603, 2.372, 22.957], [5.01, 4.114, 23.442], [4.632, 2.408, 19.173], [6.127, 5.863, 23.152], [8.145, 5.529, 17.244], [10.449, 9.487, 19.614], [9.311, 4.105, 17.681], [5.057, 4.381, 16.347], [2.356, 10.221, 14.176], [2.137, 0.153, 20.738], [6.474, 4.756, 13.817], [0.418, 8.311, 17.35], [7.497, 5.563, 14.99], [6.874, 8.578, 18.392], [0.859, 9.878, 12.154], [8.1, 7.653, 17.477], [2.031, 6.313, 16.612], [7.263, 10.263, 18.164], [2.798, 8.134, 18.953], [4.076, 0.49, 17.327], [8.01, 3.023, 14.403], [7.302, 5.664, 19.126], [0.87, 0.863, 19.731], [9.916, 2.155, 19.356], [3.571, 10.318, 15.66], [0.064, 1.884, 15.198], [3.245, 8.629, 16.117], [2.658, 7.88, 12.792], [6.32, 4.313, 17.242], [5.263, 5.827, 13.439], [9.807, 6.224, 15.984], [1.347, 2.762, 15.621], [5.021, 10.368, 14.826], [0.677, 7.292, 16.003], [1.57, 3.842, 14.663], [2.132, 7.662, 21.256], [8.932, 1.587, 14.274], [5.444, 3.67, 14.984]]}, "structure_after_r2SCAN": {"cell_angstrom": [10.5, 10.5, 30.0], "elements": "O O O O Si O Si O O O O O Si O O Si Si Si O Si Si O O O Si O Si O O Si O O O Si O O O O O Si Si O O Si O O O O O Si Si O O O O O O Si Si O Si O O O Si Si O O Si O O Si O Hf Hf O O O O O O O O O O O O Hf O O Hf Hf O O O Hf Hf O O Hf O Hf Hf O Hf Hf Hf Hf O O Hf O Hf O O O O O O O O O O Hf O O O O Hf Hf Hf Hf O O O O Hf O Hf O O Hf O O P O O Mo O O Mo O O O O O O O O Mo O Mo O O O O O O P O Mo O O Mo O", "tags": "0100111100100001010001101111000100100000111011001000101111110001101011012121122222111221122212221112111211211122221211112111212221121222222121111111111111111111111111111111111", "positions_angstrom": [[7.958, 3.794, 7.391], [6.296, 8.45, 9.719], [5.118, 6.359, 5.091], [9.864, 5.05, 5.84], [2.939, 9.6, 9.346], [0.54, 3.23, 9.381], [3.184, 4.425, 10.759], [6.325, 3.535, 9.484], [9.252, 0.925, 7.543], [0.346, 1.408, 5.41], [4.374, 3.499, 11.365], [6.62, 9.999, 7.405], [1.799, 3.466, 8.354], [5.679, 4.941, 7.18], [5.818, 0.955, 5.232], [0.858, 0.512, 10.923], [1.825, 1.175, 6.087], [6.546, 8.103, 11.318], [1.164, 7.209, 6.298], [4.845, 2.131, 5.783], [5.746, 4.946, 5.547], [5.115, 7.836, 11.99], [6.833, 3.967, 12.059], [1.703, 10.051, 6.093], [0.364, 3.541, 10.962], [7.642, 0.305, 15.012], [1.522, 8.987, 13.209], [7.572, 6.855, 11.818], [5.318, 7.782, 7.421], [0.31, 5.913, 6.872], [3.46, 8.271, 5.746], [1.736, 4.252, 11.457], [8.858, 8.914, 8.572], [5.643, 9.071, 8.354], [2.3, 0.391, 10.12], [2.117, 8.838, 8.171], [7.311, 4.863, 5.082], [4.976, 3.59, 5.031], [1.847, 2.175, 7.375], [2.095, 8.552, 6.573], [9.104, 7.386, 9.049], [0.441, 1.984, 11.547], [6.117, 1.55, 11.347], [9.296, 1.217, 5.913], [0.444, 8.244, 14.208], [3.102, 3.887, 9.204], [4.357, 10.012, 8.672], [9.771, 6.56, 7.898], [7.963, 6.23, 9.467], [6.4, 3.652, 7.864], [5.002, 7.804, 5.821], [8.697, 2.614, 5.337], [9.859, 7.214, 10.516], [8.28, 0.032, 5.364], [7.87, 0.565, 9.815], [8.49, 1.101, 12.429], [3.56, 5.976, 10.922], [9.052, 0.009, 8.857], [5.903, 3.121, 10.988], [3.195, 8.452, 10.399], [6.719, 10.214, 5.768], [3.318, 1.574, 5.509], [5.481, 2.404, 7.293], [9.56, 4.608, 11.228], [7.381, 0.528, 11.355], [8.514, 4.124, 5.895], [10.37, 0.116, 9.737], [6.064, 8.851, 5.143], [8.739, 6.042, 10.92], [7.114, 9.524, 11.873], [1.253, 4.799, 7.605], [3.598, 7.457, 11.573], [5.523, 2.25, 22.883], [8.341, 9.369, 20.657], [6.988, 2.247, 24.276], [1.005, 0.397, 17.895], [6.857, 4.067, 20.913], [0.27, 5.75, 22.886], [0.27, 9.254, 22.883], [0.272, 2.253, 22.893], [8.246, 9.263, 22.686], [3.034, 7.504, 24.642], [4.145, 4.306, 20.998], [6.543, 2.361, 19.128], [9.305, 5.996, 18.827], [5.84, 3.995, 24.705], [2.997, 9.264, 22.687], [7.945, 2.269, 20.57], [5.095, 7.796, 17.033], [3.032, 4.002, 24.653], [4.41, 7.498, 23.177], [6.992, 5.747, 24.275], [4.208, 5.648, 15.832], [0.595, 7.502, 24.695], [8.248, 2.251, 22.694], [4.404, 0.5, 23.175], [3.353, 6.907, 17.333], [4.177, 7.402, 21.059], [3.495, 3.461, 16.723], [9.654, 0.503, 23.178], [6.973, 0.375, 20.551], [2.534, 2.057, 17.823], [3.148, 9.047, 20.533], [5.845, 7.498, 24.701], [2.896, 5.871, 20.575], [5.285, 0.691, 19.336], [6.992, 9.252, 24.272], [-0.21, 3.958, 18.785], [9.463, 0.618, 21.087], [1.265, 2.474, 19.403], [1.742, 5.75, 24.272], [5.519, 9.249, 22.887], [1.741, 2.251, 24.28], [8.28, 4.002, 24.649], [2.13, 1.543, 15.673], [0.588, 0.5, 24.704], [0.824, 3.103, 16.908], [3.942, 5.608, 18.762], [4.742, 9.182, 19.147], [4.226, 0.302, 20.982], [8.279, 0.499, 24.65], [9.37, 4.074, 20.699], [1.205, 5.417, 19.406], [8.061, 5.725, 20.502], [5.837, 0.5, 24.701], [7.05, 8.037, 19.817], [3.03, 0.503, 24.649], [0.592, 4.004, 24.707], [9.657, 7.503, 23.173], [5.376, 4.053, 19.425], [0.33, 7.417, 19.418], [9.656, 3.999, 23.181], [9.314, 7.441, 21.014], [8.247, 5.753, 22.689], [8.284, 7.504, 24.642], [3.0, 5.748, 22.689], [1.741, 9.255, 24.27], [2.997, 2.255, 22.695], [4.404, 3.996, 23.18], [4.08, 2.364, 19.036], [5.521, 5.746, 22.89], [7.738, 5.484, 17.108], [9.888, 9.392, 19.336], [8.85, 3.971, 17.389], [4.633, 4.245, 16.16], [2.299, 10.162, 13.981], [1.558, 0.044, 20.529], [6.2, 4.61, 13.737], [0.059, 8.106, 17.228], [7.123, 5.493, 14.921], [6.363, 8.496, 18.122], [0.773, 9.813, 12.02], [7.648, 7.604, 17.245], [1.65, 6.151, 16.282], [6.706, 10.185, 17.847], [2.325, 7.943, 18.737], [3.689, 0.425, 17.336], [7.714, 2.955, 14.403], [6.763, 5.58, 18.92], [0.316, 0.715, 19.481], [9.378, 2.007, 19.093], [3.269, 10.224, 15.631], [-0.319, 1.525, 15.221], [2.742, 8.589, 16.051], [2.519, 7.778, 12.738], [5.868, 4.215, 17.075], [5.024, 5.68, 13.246], [9.436, 6.17, 15.727], [0.924, 2.534, 15.448], [4.81, 10.137, 14.992], [0.321, 7.202, 15.79], [0.993, 3.493, 14.346], [1.547, 7.568, 20.991], [8.566, 1.474, 14.264], [5.092, 3.529, 14.81]]}, "run_times": ["melt and quench of 2 cells with the learned potential PET-MAD, 64 runs (175 atoms): 2,249 to 5,786 s each on 4 vCPUs (AMD EPYC, Intel Xeon).", "r²SCAN relaxation, 127 runs (175 atoms): 171 to 1,363 s each on 16 vCPUs (AMD EPYC, Intel Xeon).", "HSE06 single point, 3 runs (175 atoms): 626 to 751 s each on 16 vCPUs (AMD EPYC).", "r²SCAN relaxation (175 atoms): 1,046 s on 16 vCPUs (Intel Xeon)."]}